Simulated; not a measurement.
{"formula": "Na2HoMoO4(PO4)", "space_group": "Ibca", "property": "band gap", "method": {"name": "HSE06, without phonons or spin–orbit coupling", "program": "our DFT code"}, "notes": ["Real 4f levels can lie within the gap, and absorb light below it.", "Coordinates of k are in the reciprocal axes of the conventional cell.", "The remaining notes are on the crystal's structure and ground state.", "Ho is calculated as trivalent, with its 4f electrons held in the core, so their moment and levels are left out. Its PAW file is pslibrary's, regenerated with an added f projector that was set by agreement with VASP."], "values": {"band_gap_eV": 5.75, "gap_type": "direct", "valence_top_at": "zone-boundary point k = (0, 0, 1)", "conduction_bottom_at": "zone-boundary point k = (0, 0, 1)", "least_direct_gap_eV": 5.75}, "structure": {"cell": {"a": 6.847, "b": 12.029, "c": 17.937}, "sites": [["Na", "16f", 0.0086, 0.0544, 0.1538], ["Ho", "8d", 0.25, 0.3207, 0], ["Mo", "8e", 0, 0.25, 0.3222], ["P", "8d", 0.25, 0.0679, 0], ["O", "16f", 0.0375, 0.1297, 0.7687], ["O", "16f", 0.0743, 0.1477, 0.0073], ["O", "16f", 0.2108, 0.228, 0.3788], ["O", "16f", 0.2391, 0.0082, 0.5685]], "relaxed_in": "r²SCAN", "starting_structure": "a calculated one from the Materials Project"}, "ground_state": {"method": "r²SCAN", "program": "our DFT code", "energy_above_hull_meV_per_atom": 21, "band_gap_eV": 4.63, "magnetic_order_without_4f_moments": "none"}, "notes_on_the_results": {"on_the_method": {"known_error": "In our tests on 35 oxides of early transition metals to which it gave over 4 eV, HSE06's gap was always wider than the measured one, mostly an edge of absorption, by 1.0 eV on average."}}, "run_times": {"this_property": ["Our DFT code, HSE06 single point with band energies (52 atoms, 16 k-points, bands at 4 k-points): 5.0 min on 32 vCPUs (AMD EPYC)."]}}